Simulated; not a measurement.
{"formula": "TiFeGa", "space_group": "P-62m", "property": "magnetic moments under pressure", "method": {"name": "r²SCAN, from cells of slightly less and more volume with the shape and atoms relaxed, at 0 K", "program": "dft", "known_error": "In our tests of r²SCAN on three strongly magnetic metals, the net moment's fall with pressure was within 12% of the measured one in two of them, but three times too small in YFe₂, and in 29 crystals whose d ln m/d ln V was 1 or more, another meta-GGA found no magnetic order in half, and typically differed by a factor of two in the rest."}, "notes": ["The remaining notes are on the crystal's structure and ground state.", "r²SCAN puts the magnetic metals Cr, Fe and Co too low in energy beside many of their compounds, so one that has been made can seem unstable, most of all where that element is among its competing phases.", "r²SCAN can give a metal moments that are too large, or that the real one lacks, and can choose the wrong order."], "caution": "Some of these results are doubtful; see the notes after them.", "structure": {"cell": {"a": 7.263, "c": 2.779}, "sites": [["Ti", "3f", 0.3646, 0, 0], ["Fe", "1a", 0, 0, 0], ["Fe", "2d", "1/3", "2/3", 0.5], ["Ga", "3g", 0.6993, 0, 0.5]], "relaxed_in": "r²SCAN", "starting_structure": "a calculated one from the Alexandria database"}, "values": {"log_moment_slope_with_log_volume": 1.5, "hydrostatic_bulk_modulus_GPa": 125}, "ground_state": {"method": "r²SCAN", "program": "dft", "energy_above_hull_meV_per_atom": 114, "magnetic_order": "antiferromagnetic", "kind_of_order_is_decided_in_this_method": false}, "notes_on_the_results": {"notes": ["With 2% less and more volume (steps of 0.02 in ln V), and the shape and atoms relaxed, in the same magnetic order, the pressure changes by +2.60 and −2.41 GPa, which is a bulk modulus of 125 GPa. Each 1% of volume changes a by 0.31% and c by 0.38%.", "The integral of the spin density's size, which is 1.08 μB per atom, changes by −3.10% when squeezed and by +2.90% when stretched, so d ln m/d ln V is 1.50.", "Its elastic constants didn't settle whether the structure is mechanically stable, and these results are for it with its symmetry kept.", "The remaining notes are on the crystal's structure and ground state.", "The magnetic order is undecided, since the lowest states are too close to rank with confidence.", "In its magnetic order, a distortion strains the crystal by up to 0.4% and shifts atoms by up to 0.06 Å, which is averaged out in the structure that is given."]}, "run_times": {"this_property": ["r²SCAN relaxation in a fixed cell, 6 runs (18 atoms, 360 k-points, spin-polarised): from 51 s to 3.3 min (both of those: 5 steps) on 16 vCPUs, summing to 11 min."]}}